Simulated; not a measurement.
{"title": "Ligand's substitution by a radical, on α-cristobalite SiO₂(101) with 4.9 single silanols per nm²: first AlEt₃ monomer binds at O–H and loses Et as C₂H₆; and in this step the radical OH replaces the grafted group's Et, which leaves as a radical", "sort": "ligand's substitution by a radical", "process": "Steps of this sort occur in a plasma's half-cycle of atomic layer deposition. These molecules and this surface are one of many combinations that were calculated for comparison, and need not be a working process.", "equation": "O–AlEt₂* + OH → O–AlEt(OH)* + Et", "notation": "A star marks what is bound to the surface. The atoms before a grafted atom count the surface's hydrogens that its ligands have taken, and it may be bonded to more. Et is ethyl.", "surface": "α-cristobalite SiO₂(101) with 4.9 single silanols per nm², carrying the product of O–H* + AlEt₃ → O–AlEt₂* + C₂H₆. Its Al atom is bonded to one O and one OH of the face's own", "molecules": ["AlEt₃, triethylaluminium", "OH, hydroxyl radical"], "series": [{"series": "on several surfaces: first AlEt₃ monomer binds at X–H and loses Et as C₂H₆; and in this step the radical OH replaces the grafted group's Et, which leaves as a radical", "what_changes": "the surface", "here": "α-cristobalite SiO₂(101) with 4.9 single silanols per nm²"}, {"series": "on α-cristobalite SiO₂(101) with 4.9 single silanols per nm²: first MEt₃ binds at O–H and loses Et as C₂H₆; and in this step the radical OH replaces the grafted group's Et, which leaves as a radical", "what_changes": "the central atom M", "here": "Al"}, {"series": "on α-cristobalite SiO₂(101) with 4.9 single silanols per nm²: first AlL₃ binds at O–H and loses L as HL; and in this step the radical OH replaces the grafted group's L, which leaves as a radical", "what_changes": "the ligand L", "here": "Et"}, {"series": "on α-cristobalite SiO₂(101) with 4.9 single silanols per nm²: first AlEt₃ monomer binds at O–H and loses Et as C₂H₆; and in this step the radical R replaces the grafted group's Et, which leaves as a radical", "what_changes": "the radical R", "here": "OH"}], "method": {"slab": "The slab was cut from the bulk crystal, with two sheets of tetrahedra. Its lowest layers are held at the bulk's places, and their cut bonds are capped with H. Its top was annealed with the learned potential PET-MAD-S 1.6, and r²SCAN+rVV10 then chose among several forms. The cell has r²SCAN+rVV10's own lattice constants. For this record DFT relaxed all but the 40 held atoms of the slab's 126 (AlSi₃₂C₄H₂₅O₆₄), in a periodic cell of 12.86 by 12.86 Å at 99° (1.63 nm²) that is 25 Å high.", "dft": "Plane-wave PAW DFT in our DFT code, with a cutoff of 540 eV (around which the plane waves fade out), the Γ point alone, Gaussian smearing of 0.01 eV and a dipole correction. Each gas is one molecule in a box, at the same cutoff. Structures were converged on r²SCAN+rVV10's own forces, to 0.03 eV/Å unless a doubt says otherwise, by our optimiser, in which a learned potential only chooses the next point. Each energy is then a single point with a search for lower electronic states, magnetic ones included. The values in HSE06-D3(BJ), rev-vdW-DF2, RPBE and ωB97M-V are such single points on r²SCAN+rVV10's structures, and not those methods' own minima or saddles. RPBE has no dispersion term, so can put a state that dispersion binds, as it does a large adsorbed molecule, far too high.", "search": "Paths were searched with the potential PET-MAD (PET-MAD-S 1.6, learned from r²SCAN without spin), with D3(BJ) added. From 2 choices of reacting atoms it relaxed 224 poses with the bonds half made, tried to climb from 33 of them to saddles, and drove the bonds from 20 other starts, and found 11 paths, repeats included. 2 of the lowest paths were then tried in DFT. The record gives one that runs downhill from the gas if there is one, and otherwise the lowest, preferring those without side reactions. Each saddle has a negative curvature in DFT, and was followed down on both sides. A lower path, or another reaction altogether, may exist. Any barrier between the gas and the path's start wasn't searched for in DFT.", "clusters": "A value “on a cluster” is the slab's in ωB97M-V, plus the named method's less ωB97M-V's on C3H18AlO4Si2, which is cut from each structure around the reacting atoms, with H on its 8 cut bonds. A gas is its own cluster. Those runs are our DFT code's, all-electron and scalar-relativistic, with the functionals in x2c-TZVPPall with added diffuse functions, and with no counterpoise correction. CCSD(T) is on restricted Hartree–Fock orbitals, with a frozen core and frozen natural orbitals, in x2c-TZVPPall, and MP2 adds the step to x2c-QZVPPall with diffuse functions, without extrapolating. Whatever the cluster leaves out, such as most of a molecule's binding by dispersion, stays the hybrid's. As a test of the cut, the change from r²SCAN+rVV10 to ωB97M-V in the reaction energy differs by 0.07 eV between cluster and slab, or 3% of that value.", "zero_point_terms": "They are harmonic, from the vibrations of 16 atoms at and around the reacting bonds, with all the others held. Each is for r²SCAN+rVV10's own states, and needn't suit a method whose value is between others. ", "warnings": "The optimiser's points go through the program's interface for dynamics, which can warn of a trajectory's energy whenever the search jumps to an unrelated structure. A real change of electronic state at a given structure shows against its single point, and is then listed as a doubt."}, "known_errors": ["This sort of step hasn't been checked against measurements. Where 17 of our saddles' energies from the gas were set against experiments, mostly for small molecules on silicon and metals, r²SCAN+rVV10 was off by 0.38 eV on average (70% of their mean size), and too low in 16. On the same structures the error was 0.30 eV (55%) in rev-vdW-DF2, 0.28 eV (51%) in RPBE.", "In 97 random steps of this kind, searched with one potential, a second search with twice the tries found a path more than 0.1 eV lower, or one with no barrier, in 16, where barriers averaged 0.9 eV. Three slower ones hadn't ended, and neither search can find a mechanism that wasn't among its routes.", "On our structures, mostly of non-metals, VASP's single points repeated 133 of r²SCAN+rVV10's barriers to 0.008 eV on average (1% of their mean size), and 159 reaction energies to 0.012 eV (1%). A finer k-mesh moved such values by under 0.01 eV on average (under 1%), and by 0.17 eV at most.", "Energies are electronic ones, extrapolated to no smearing, with no zero-point, thermal or entropy terms and no spin–orbit coupling. They hold for this slab and coverage, and the slab's size wasn't varied for this case."], "doubts": ["Some of these results are doubtful; see the notes after them."], "reacting_bonds": {"site_and_mechanism": "at the grafted Al", "bonds_to_form": ["Al112–O127"], "bonds_to_break": ["Al112–C121"]}, "outcome": "One saddle was found on the path. The path's largest rise is from the path's end to the products apart.", "values": [{"quantity": "barrier", "definition": "The energy of the saddle less that of the path's start.", "eV": {"r²SCAN+rVV10": 0.06, "CCSD(T) on a cluster": 0.0, "HSE06-D3(BJ)": 0.07, "rev-vdW-DF2": 0.12, "RPBE": 0.16, "ωB97M-V": -0.03}, "agreement": "The slab's 4 methods with dispersion lie on both sides of zero, and span 0.15 eV.", "zero_point_term_to_add_eV": {"r²SCAN+rVV10": -0.03}}, {"quantity": "saddle's energy from the gas", "definition": "The energy of the saddle less that of the reactants apart. It's negative where the saddle lies below the gas's level.", "eV": {"r²SCAN+rVV10": -2.73, "CCSD(T) on a cluster": -2.46, "HSE06-D3(BJ)": -2.54, "rev-vdW-DF2": -2.76, "RPBE": -2.47, "ωB97M-V": -2.47}, "agreement": "The slab's 4 methods with dispersion agree on the sign, and span 0.29 eV, or 11% of r²SCAN+rVV10's value. RPBE, without dispersion, has the same sign as r²SCAN+rVV10.", "zero_point_term_to_add_eV": {"r²SCAN+rVV10": 0.06}}, {"quantity": "reverse barrier", "definition": "The energy of the saddle less that of the path's end.", "eV": {"r²SCAN+rVV10": 0.15, "CCSD(T) on a cluster": 0.26, "HSE06-D3(BJ)": 0.17, "rev-vdW-DF2": 0.05, "RPBE": 0.0, "ωB97M-V": 0.21}, "agreement": "The slab's 4 methods with dispersion span 0.16 eV, or 107% of r²SCAN+rVV10's value.", "zero_point_term_to_add_eV": {"r²SCAN+rVV10": 0.02}}, {"quantity": "largest rise", "definition": "Each method's own largest rise from one state to a later one, between the reactants and the products, among the states that it calculated. In r²SCAN+rVV10 it's from the path's end to the products apart.", "eV": {"r²SCAN+rVV10": 0.32, "CCSD(T) on a cluster": 0.32, "HSE06-D3(BJ)": 0.33, "rev-vdW-DF2": 0.36, "RPBE": 0.18, "ωB97M-V": 0.33}, "agreement": "The slab's 4 methods with dispersion span 0.04 eV, or 12% of r²SCAN+rVV10's value.", "zero_point_term_to_add_eV": {"r²SCAN+rVV10": -0.05}}, {"quantity": "adsorption energy, with the surface already a radical", "definition": "The energy of the path's start less that of the reactants apart. In that state the surface already has unpaired spins, so the gas isn't merely adsorbed. Only places near the reacting sites were searched.", "eV": {"r²SCAN+rVV10": -2.79, "CCSD(T) on a cluster": -2.46, "HSE06-D3(BJ)": -2.61, "rev-vdW-DF2": -2.88, "RPBE": -2.63, "ωB97M-V": -2.44}, "agreement": "The slab's 4 methods with dispersion agree on the sign, and span 0.44 eV, or 16% of r²SCAN+rVV10's value. RPBE, without dispersion, has the same sign as r²SCAN+rVV10.", "zero_point_term_to_add_eV": {"r²SCAN+rVV10": 0.08}}, {"quantity": "reaction energy", "definition": "The energy of the products apart less that of the reactants apart. It's negative where the step releases energy. The surface after was relaxed from this path's end, and may not be in its lowest form.", "eV": {"r²SCAN+rVV10": -2.55, "CCSD(T) on a cluster": -2.41, "HSE06-D3(BJ)": -2.38, "rev-vdW-DF2": -2.52, "RPBE": -2.63, "ωB97M-V": -2.35}, "agreement": "The slab's 4 methods with dispersion agree on the sign, and span 0.20 eV, or 8% of r²SCAN+rVV10's value. RPBE, without dispersion, has the same sign as r²SCAN+rVV10.", "zero_point_term_to_add_eV": {"r²SCAN+rVV10": -0.01}}, {"quantity": "reaction energy to the lowest product found", "definition": "The same equation's energy, to the lowest product of a separate search over sites and conformers, which a learned potential proposed and DFT relaxed. No path to that product was calculated. This case's series take this value. Its route or site, before it relaxed: at the grafted Al. In it Al112 is bonded to O98, O127, C121 and O104; O127 is bonded to H128 and Al112.", "eV": {"r²SCAN+rVV10": -2.77, "HSE06-D3(BJ)": -2.58, "rev-vdW-DF2": -2.75, "RPBE": -2.77, "ωB97M-V": -2.58}, "agreement": "The slab's 4 methods with dispersion agree on the sign, and span 0.19 eV, or 7% of r²SCAN+rVV10's value. RPBE, without dispersion, has the same sign as r²SCAN+rVV10."}, {"quantity": "reaction energy before anything leaves", "definition": "The energy of the path's end less that of the reactants apart.", "eV": {"r²SCAN+rVV10": -2.87, "CCSD(T) on a cluster": -2.72, "HSE06-D3(BJ)": -2.71, "rev-vdW-DF2": -2.81, "RPBE": -2.48, "ωB97M-V": -2.69}, "agreement": "The slab's 4 methods with dispersion agree on the sign, and span 0.18 eV, or 6% of r²SCAN+rVV10's value. RPBE, without dispersion, has the same sign as r²SCAN+rVV10.", "zero_point_term_to_add_eV": {"r²SCAN+rVV10": 0.03}}, {"quantity": "desorption energy of what leaves", "definition": "The energy of the products apart less that of the path's end. It includes the surface's relaxation afterwards, and no barrier to it was searched for.", "eV": {"r²SCAN+rVV10": 0.32, "CCSD(T) on a cluster": 0.32, "HSE06-D3(BJ)": 0.33, "rev-vdW-DF2": 0.29, "RPBE": -0.15, "ωB97M-V": 0.33}, "agreement": "The slab's 4 methods with dispersion agree on the sign, and span 0.04 eV, or 13% of r²SCAN+rVV10's value. RPBE, without dispersion, has the opposite sign to r²SCAN+rVV10.", "zero_point_term_to_add_eV": {"r²SCAN+rVV10": -0.05}}], "notes": ["Where two minima follow each other on the path, the saddle between them wasn't located. They can differ in conformation or in bonding.", "No rate is given, since the barrier or the vibrations that were calculated don't support one."], "states": {"about": "All of these are r²SCAN+rVV10's, unless a key names another method. An atom's number is its place in the cell, and a bonded neighbour is any atom within about 1.3 times the sum of the covalent radii, which at a saddle can be a mere contact. Energies count from the surface before the step, with any arriving gas far away. An imaginary wavenumber is from DFT's curvature along a direction that the optimiser's model gave, so its size is a lower limit. Stiff vibrations are the harmonic ones above 1300 cm⁻¹, of the atoms around the reacting bonds alone. Atoms' moments are Hirshfeld's. A slab's gap and edges are those of the whole thin slab at its k-points, surface states and underside included, so they aren't the material's own. Where a molecule has no bound empty level, its LUMO is a state of its box. The dipole is the whole cell's, and is positive where its positive end is on top.", "in_order": [{"state": "the surface before the step", "is": "a minimum", "lengths_Å": {"Al112–C121": 1.96}, "bonded_neighbours_Å": {"Al112": "O98 1.75, O104 2.01, C121 1.96, C114 1.97", "C121": "H125 1.10, H126 1.10, C120 1.54, Al112 1.96"}, "bader_charges_e": {"Al112": 2.46, "C121": -0.67}, "gap_eV": {"r²SCAN+rVV10": 4.29, "HSE06-D3(BJ)": 5.12}, "band_edges_from_the_vacuum_eV": {"r²SCAN+rVV10": {"highest_filled": -5.91, "lowest_empty": -1.62}, "HSE06-D3(BJ)": {"highest_filled": -6.53, "lowest_empty": -1.41}}, "dipole_e_Å": -0.13}, {"state": "the arriving gas", "is": "a molecule of HO", "stiff_vibrations_per_cm": [3717], "bonded_neighbours_Å": {"O127": "H128 0.97"}, "bader_charges_e": {"O127": -0.56}, "moments_muB": {"molecule": 1.0, "O127": 0.96}, "homo_lumo_gap_eV": {"r²SCAN+rVV10": 2.34, "HSE06-D3(BJ)": 4.1}}, {"state": "the path's start", "is": "a minimum", "energy_eV": -2.79, "lengths_Å": {"Al112–O127": 1.76, "Al112–C121": 1.99}, "bonded_neighbours_Å": {"Al112": "O98 1.70, O127 1.76, C121 1.99, C114 2.18", "C121": "H125 1.09, H126 1.09, C120 1.53, Al112 1.99", "O127": "H128 0.96, Al112 1.76"}, "bader_charges_e": {"Al112": 2.46, "C121": -0.6, "O127": -1.4, "sum over the atoms from the gas": -0.82}, "moments_muB": {"cell": 1.0, "C114": 0.48, "C121": 0.15}, "gap_eV": {"r²SCAN+rVV10": 1.72, "HSE06-D3(BJ)": 2.49}, "dipole_e_Å": 0.74, "other_bonds_since_the_reactants": "O104–Al112 parted"}, {"state": "the saddle", "is": "a saddle", "energy_eV": -2.73, "lengths_Å": {"Al112–O127": 1.77, "Al112–C121": 2.37}, "angles_deg": {"C121–Al112–O127": 97}, "imaginary_wavenumber_per_cm": 29, "bonded_neighbours_Å": {"Al112": "O98 1.70, O127 1.77, C114 1.96, C121 2.37", "C121": "H125 1.09, H126 1.09, C120 1.48, Al112 2.37", "O127": "H128 0.96, Al112 1.77"}, "bader_charges_e": {"Al112": 2.47, "C121": -0.25, "O127": -1.4}, "moments_muB": {"cell": 1.0, "C121": 0.56}, "gap_eV": {"r²SCAN+rVV10": 2.15, "HSE06-D3(BJ)": 2.89}, "dipole_e_Å": 0.53, "other_bonds_since_the_reactants": "O104–Al112 parted"}, {"state": "intermediate 1", "is": "a minimum", "energy_eV": -2.87, "lengths_Å": {"Al112–O127": 1.77, "Al112–C121": 3.14}, "bonded_neighbours_Å": {"Al112": "O98 1.72, O127 1.77, O105 2.03, C114 1.95", "C121": "H125 1.08, H126 1.08, C120 1.48", "O127": "H128 0.96, Al112 1.77"}, "bader_charges_e": {"Al112": 2.51, "C121": -0.1, "O127": -1.42}, "moments_muB": {"cell": 1.0, "C121": 0.68}, "gap_eV": {"r²SCAN+rVV10": 3.06, "HSE06-D3(BJ)": 3.77}, "dipole_e_Å": 0.11, "other_bonds_since_the_reactants": "O105–Al112 formed, and O104–Al112 parted"}, {"state": "the path's end", "is": "a minimum", "energy_eV": -2.87, "lengths_Å": {"Al112–O127": 1.76, "Al112–C121": 3.49}, "bonded_neighbours_Å": {"Al112": "O98 1.72, O127 1.76, O105 2.00, C114 1.95", "C121": "H125 1.08, H126 1.08, C120 1.48", "O127": "H128 0.96, Al112 1.76"}, "bader_charges_e": {"Al112": 2.51, "C121": -0.09, "O127": -1.43}, "moments_muB": {"cell": 1.0, "C121": 0.7}, "gap_eV": {"r²SCAN+rVV10": 3.11, "HSE06-D3(BJ)": 3.8}, "dipole_e_Å": 0.04, "other_bonds_since_the_reactants": "O105–Al112 formed, and O104–Al112 parted"}, {"state": "the surface after the step", "is": "a minimum", "lengths_Å": {"Al112–O127": 1.76}, "stiff_vibrations_per_cm": [1438, 3002, 3037, 3823, 3893], "bonded_neighbours_Å": {"Al112": "O98 1.72, O127 1.76, O105 1.98, C114 1.94", "O127": "H128 0.96, Al112 1.76"}, "bader_charges_e": {"Al112": 2.52, "O127": -1.42}, "gap_eV": {"r²SCAN+rVV10": 4.86, "HSE06-D3(BJ)": 5.69}, "band_edges_from_the_vacuum_eV": {"r²SCAN+rVV10": {"highest_filled": -6.34, "lowest_empty": -1.48}, "HSE06-D3(BJ)": {"highest_filled": -7.02, "lowest_empty": -1.32}}, "dipole_e_Å": 0.09, "other_bonds_since_the_reactants": "O105–Al112 formed, and O104–Al112 parted"}, {"state": "the leaving gas", "is": "a molecule of C₂H₅", "bonded_neighbours_Å": {"C121": "H126 1.08, H125 1.08, C120 1.48"}, "bader_charges_e": {"C121": -0.07}, "moments_muB": {"molecule": 1.0, "C121": 0.74}, "homo_lumo_gap_eV": {"r²SCAN+rVV10": 3.42, "HSE06-D3(BJ)": 4.01}}]}, "structures": {"about": "Positions in Å of the reacting groups and the atoms that hold them, with the vacuum along +z. The slab is periodic in its plane, so two bonded atoms may be printed a cell apart. The minima and saddles are r²SCAN+rVV10's.", "the path's start": "O98 1.12 11.24 13.82; O105 1.32 14.88 14.34; Al112 0.60 11.57 15.40; C114 2.43 12.08 16.47; C120 -1.14 9.37 15.73; C121 0.01 10.02 16.49; H122 -1.51 8.48 16.27; H123 -2.00 10.03 15.60; H124 -0.84 9.03 14.74; H125 0.86 9.34 16.60; H126 -0.29 10.35 17.49; O127 -0.41 13.02 15.44; H128 -0.69 13.32 16.31", "the saddle": "O98 1.18 11.38 13.77; O105 1.21 14.70 14.24; Al112 0.93 12.13 15.27; C114 2.43 12.54 16.47; C120 -0.88 9.56 15.55; C121 0.24 10.13 16.33; H122 -1.28 8.67 16.07; H123 -1.72 10.25 15.45; H124 -0.58 9.23 14.56; H125 1.23 9.69 16.23; H126 0.03 10.58 17.30; O127 -0.59 13.00 15.45; H128 -0.88 13.16 16.35", "the path's end": "O98 1.24 11.53 13.69; O105 1.06 14.56 14.14; Al112 1.04 12.72 14.92; C114 2.47 12.86 16.23; C120 -1.02 8.90 15.42; C121 -0.12 9.71 16.27; H122 -1.00 7.84 15.72; H123 -2.06 9.22 15.49; H124 -0.73 8.93 14.37; H125 0.93 9.80 16.03; H126 -0.43 10.02 17.26; O127 -0.63 13.03 15.38; H128 -1.06 12.39 15.95"}, "notes_on_the_results": {"doubts": ["In the path's start the surface's own atoms have moments of 1.0 μB in all, where they had almost none. So an electron has already passed, or a bond has opened, and any value that counts from that state isn't from the unreacted gas."]}, "run_times": ["search for the lowest product with the learned potential PET-MAD and D3(BJ), 2 runs (128 to 134 atoms): 281 to 508 s each on 16 vCPUs (AMD EPYC, Intel Xeon).", "first guesses at the step's saddles with the learned potential PET-MAD and D3(BJ) (134 atoms): 362 s on 16 vCPUs (Intel Xeon).", "relaxations with a learned potential, and not DFT (126 atoms): 62 s on one shared H100.", "checks of the proposed structures with the learned potential PET-MAD and D3(BJ) (134 atoms): 45 s on 8 vCPUs (AMD EPYC).", "r²SCAN+rVV10 relaxation in our DFT code, with the learned potential PET-MAD choosing the steps, 13 runs (112 to 128 atoms): 32 to 939 s each on 16 vCPUs (AMD EPYC, Intel Xeon).", "r²SCAN+rVV10 single point in our DFT code, with a search for lower electronic states, 17 runs (112 to 128 atoms): 43 to 336 s each on 16 vCPUs (AMD EPYC, AMD EPYC 9755, Intel Xeon).", "r²SCAN+rVV10 relaxation of a molecule in our DFT code, with the learned potential PET-MAD choosing the steps, 3 runs (2 to 22 atoms): 30 to 64 s each on 8 vCPUs (AMD EPYC).", "r²SCAN+rVV10 single point of a molecule in our DFT code, with a search for lower electronic states, 3 runs (2 to 22 atoms): 20 to 53 s each on 8 vCPUs (AMD EPYC, AMD EPYC 9755).", "search for the step's paths with the learned potential PET-MAD and D3(BJ) (128 atoms): 6,220 s on 16 vCPUs (AMD EPYC).", "r²SCAN+rVV10 search for saddles and their ends in our DFT code, with the learned potential PET-MAD choosing the steps (128 atoms): 9,987 s on 16 vCPUs (Intel Xeon).", "rev-vdW-DF2 single point in our DFT code, with a search for lower electronic states, 2 runs (121 to 126 atoms): 49 to 99 s each on 16 vCPUs (AMD EPYC, Intel Xeon).", "RPBE single point in our DFT code, with a search for lower electronic states, 2 runs (121 to 126 atoms): 40 to 54 s each on 16 vCPUs (Intel Xeon, Intel Xeon Platinum 8488C).", "HSE06-D3(BJ) single point in our DFT code, with a search for lower electronic states (121 atoms): 15 s on one H100.", "ωB97M-V single point in our DFT code, with a search for lower electronic states (121 atoms): 26 s on one H100.", "rev-vdW-DF2 single point of a molecule in our DFT code, with a search for lower electronic states, 2 runs (2 to 7 atoms): 20 to 21 s each on 8 vCPUs (AMD EPYC).", "RPBE single point of a molecule in our DFT code, with a search for lower electronic states, 2 runs (2 to 7 atoms): 9 to 15 s each on 8 vCPUs (AMD EPYC).", "HSE06-D3(BJ) single point of a molecule in our DFT code, with a search for lower electronic states, 2 runs (2 to 7 atoms): 11 to 19 s each on 8 vCPUs (AMD EPYC).", "ωB97M-V single point of a molecule in our DFT code, with a search for lower electronic states, 2 runs (2 to 7 atoms): 33 to 73 s each on 8 vCPUs (AMD EPYC, AMD EPYC 9755).", "HSE06-D3(BJ) single point in our DFT code, with a search for lower electronic states (126 atoms): 14 s on one H200.", "ωB97M-V single point in our DFT code, with a search for lower electronic states (126 atoms): 25 s on one H200.", "rev-vdW-DF2 single points on 5 structures in our DFT code, with a search for lower electronic states (128 atoms): 239 s on 16 vCPUs (AMD EPYC).", "RPBE single points on 5 structures in our DFT code, with a search for lower electronic states (128 atoms): 336 s on 16 vCPUs (AMD EPYC 9755).", "HSE06-D3(BJ) single points on 5 structures in our DFT code, with a search for lower electronic states (128 atoms): 73 s on one H100.", "ωB97M-V single points on 5 structures in our DFT code, with a search for lower electronic states (128 atoms): 148 s on one H100.", "r²SCAN+rVV10 force constants by finite differences in our DFT code, 6 runs (121 to 128 atoms): 807 to 5,872 s each on 16 vCPUs (AMD EPYC, Intel Xeon).", "r²SCAN+rVV10 force constants by finite differences in our DFT code, 2 runs (2 to 7 atoms): 64 to 331 s each on 8 vCPUs (AMD EPYC, AMD EPYC 9755).", "single points of a molecule or a capped cluster in HSE06-D3(BJ), ωB97M-V, r²SCAN+rVV10, in a triple-zeta basis, in our DFT code, 8 runs (2 to 28 atoms): 4 to 50 s each on 8 vCPUs (AMD EPYC, AMD EPYC 9755).", "CCSD(T) of a molecule or a capped cluster in a triple-zeta basis, with MP2 in a quadruple-zeta one, in our DFT code, 2 runs (21 to 26 atoms): 197 to 247 s each on 16 vCPUs (Intel Xeon, Intel Xeon 6975P-C).", "CCSD(T) of a molecule or a capped cluster in a triple-zeta basis, with MP2 in a quadruple-zeta one, in our DFT code, 2 runs (2 to 7 atoms): 6 to 7 s each on 8 vCPUs (AMD EPYC, AMD EPYC 9755).", "CCSD(T) of a molecule or a capped cluster in a triple-zeta basis, with MP2 in a quadruple-zeta one, in our DFT code, 4 runs (28 atoms): 261 to 366 s each on 32 vCPUs (AMD EPYC)."]}